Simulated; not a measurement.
{"formula": "Gd6NpO12", "space_group": "R-3", "property": "orbital make-up of the electronic states", "method": {"name": "r²SCAN+U (U = 1 eV on Np), with Löwdin's projections of the states", "program": "dft", "known_error": "We haven't tested it with a U on an f shell, and without a U another choice of orbitals often changes a share by 10 to 60% of itself, and typically moves a centre by 0.1 eV, or by 0.3 for an early metal's d and 0.7 for a metal's p."}, "notes": ["The DFT code projects the states on free atoms' orbitals, made orthogonal by Löwdin's method, and our own script averages over energy, so counts and shares are approximate.", "A shell's centre is the mean energy of the middle 80% of its filled states, over all its element's atoms, and its marks are the means around their 10% and 90% points. Its count includes its share of the bonds, so a formally empty shell has one too.", "What a shell has below the lowest energy that is counted, as in the 2s bands of N, O and F, is left out, so its count can be short.", "r²SCAN puts Gd's filled 4f states about 3 eV too high, and its empty ones too low.", "Energies are from the valence-band top, and states are counted down to −12 eV. A shell may have gaps between its marks, so its centre is a mean and needn't be a level. Weight in a distant band can pull a mark far out, and the centre too.", "The U lowers the filled states of the shell that it acts on and raises the empty ones, so these figures depend on its size.", "In reality the 5f states of Np are much changed by spin–orbit coupling and by correlation, which are left out, so their figures are only a rough guide.", "The shares of the highest filled and the lowest empty state are means over any states that are degenerate with them. Those within 0.3 eV can differ, since a flatter band nearby can outweigh that state.", "The rest of the states lies in shells that aren't named, such as most elements' outer s, or in no orbital, as between the atoms. Most metals' empty p shells aren't projected on, so their neighbours' counts and shares take in part of that weight.", "The d shells of Gd and Np are wide enough to take in part of the neighbours' states, so their weight in the filled states can be too high.", "These states are calculated without spin–orbit coupling, which would split Gd 4f.", "The remaining notes are on the crystal's structure and ground state.", "The ground state's moments on neptunium are the spins alone, without the orbital moments that spin–orbit coupling brings. The real moments on neptunium, and their order, may be quite different, or they may vanish.", "With spin–orbit coupling a gap in r²SCAN+U is usually too narrow, so it needn't be nearer the real one than the gap without.", "r²SCAN+U can choose the wrong magnetic order, or give one to a crystal that really has none."], "caution": "The crystal's structure or ground state is in some doubt; see the notes after the results.", "structure": {"cell": {"a": 10.045, "c": 9.532}, "sites": [["Gd", "18f", 0.0406, 0.2529, 0.6428], ["Np", "3a", 0, 0, 0], ["O", "18f", 0.0325, 0.2224, 0.3997], ["O", "18f", 0.0389, 0.1937, 0.8885]], "relaxed_in": "r²SCAN+U (U = 1 eV on Np)", "starting_structure": "a guess, made by putting other elements into another crystal's structure, and relaxing or resizing it with learned potentials"}, "values": {"filled_shells": {"Gd 5d": {"electrons_per_atom": 1.2, "centre_eV": -2.29, "lower_mark_eV": -3.5, "upper_mark_eV": -1.0}, "Gd 4f": {"electrons_per_atom": 7.1, "centre_eV": -2.07, "lower_mark_eV": -2.5, "upper_mark_eV": -1.3}, "Np 6d": {"electrons_per_atom": 1.7, "centre_eV": -3.51, "lower_mark_eV": -3.9, "upper_mark_eV": -2.3}, "Np 5f": {"electrons_per_atom": 3.5, "centre_eV": -1.6, "lower_mark_eV": -3.0, "upper_mark_eV": -0.5}, "O 2p": {"electrons_per_atom": 4.8, "centre_eV": -1.92, "lower_mark_eV": -3.4, "upper_mark_eV": -0.5}}, "shares_within_0.3_eV_of_the_valence_band_top_percent": {"O 2p": 79, "Gd 4f": 14, "Gd 5d": 3, "Np 5f": 1, "the rest": 3}, "shares_within_0.3_eV_of_the_conduction_band_bottom_percent": {"Np 5f": 85, "O 2p": 11, "Gd 5d": 2, "Gd 4f": 1, "the rest": 2}, "shares_of_the_highest_filled_state_percent": {"O 2p": 81, "Gd 4f": 14, "Gd 5d": 2, "Np 5f": 1, "the rest": 3}, "shares_of_the_lowest_empty_state_percent": {"Np 5f": 86, "O 2p": 9, "Gd 5d": 3, "the rest": 1}, "other_spins_edge_below_the_valence_band_top_eV": 0.0, "other_spins_edge_above_the_conduction_band_bottom_eV": 0.12, "top_and_bottom_have_opposite_spins": true}, "ground_state": {"method": "r²SCAN+U", "program": "dft", "energy_above_hull_meV_per_atom": 0, "magnetic_order": "ferrimagnetic", "kind_of_order_is_decided_in_this_method": false}, "notes_on_the_results": {"notes": ["The remaining notes are on the crystal's structure and ground state.", "The magnetic order is undecided, since the lowest states are too close to rank with confidence.", "The electrons with a U may settle in several states, and this is the lowest that a search found in this cell."]}, "run_times": {"this_property": ["r²SCAN+U single point with density of states (19 atoms, 4×4×4 k-mesh, 9×9×9 k-mesh for the density of states, spin-polarised): 3.2 min on 16 vCPUs (Intel Xeon)."]}}